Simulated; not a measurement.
{"formula": "MnPdSi", "space_group": "Pnma", "property": "Bader charges", "method": {"name": "r²SCAN, with Bader's analysis of the density", "program": "our DFT code", "known_error": "In our tests on over 100 crystals, our DFT code's and VASP's mean charges of an element differed by 0.01 e in the median, and by about 0.3 e at most, in perchlorates, where our DFT code's match a calculation with all the electrons."}, "notes": ["A Bader charge is not an oxidation state: in a salt it's usually smaller, and in an alloy it also counts how the atoms share the space.", "Our own script averages the atoms' charges, and gives any maximum of the density on a bond between two like atoms of a non-metal or metalloid to those atoms.", "Electrons between the atoms, as in an electride, count as an atom's unless the density has a maximum there.", "The remaining notes are on the crystal's structure and ground state.", "r²SCAN can give a metal moments that are too large, or that the real one lacks, and can choose the wrong order.", "r²SCAN's large moments on Mn made several metals' volumes over 5% too large in our tests."], "values": {"mean_charges_e": {"Mn": 0.79, "Pd": -0.91, "Si": 0.13}, "mean_basin_volumes_Å3": {"Mn": 11.5, "Pd": 17.4, "Si": 13.5}}, "structure": {"cell": {"a": 6.228, "b": 3.709, "c": 7.344}, "sites": [["Mn", "4c", 0.0311, 0.25, 0.169], ["Pd", "4c", 0.1493, 0.25, 0.5651], ["Si", "4c", 0.2542, 0.25, 0.8727]], "relaxed_in": "r²SCAN", "starting_structure": "a calculated one from the Alexandria database"}, "ground_state": {"method": "r²SCAN", "program": "our DFT code", "energy_above_hull_meV_per_atom": 10, "magnetic_order": "ferromagnetic"}, "run_times": {"this_property": ["Our DFT code, r²SCAN single point with Bader charges (12 atoms, 500 k-points, spin-polarised): 41 s on 16 vCPUs (AMD EPYC)."]}}